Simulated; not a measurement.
{"material": "amorphous Al₈₅Sc₁₅ oxynitride with 13% N", "nominal_atomic_percent": {"Al": 35.29, "N": 7.6, "O": 50.88, "Sc": 6.23}, "how_its_cells_were_made": "The learned potential PET-MAD-S 1.6 cooled 6 melts of about 100 atoms (starting temperature 3000 to 3400 K) at 66 to 74 K/ps, with its pressure corrected to DFT's, to 45% of their starting temperature, and then to 300 K in a few ps. VASP, in r²SCAN+rVV10 without spin, then relaxed each glass's atoms and volume at 0 K. Springs kept the hot anions from pairing. So fast a quench leaves more disorder than a real glass has, and the composition may really crystallise or unmix.", "cell": "Number 6 of 6. One cell's values scatter about the glass's.", "atoms_in_the_cell": {"Al": 36, "N": 8, "O": 51, "Sc": 6}, "structure": {"method": "A learned potential's quench, last relaxed in r²SCAN+rVV10 by our DFT code.", "cubic_cell_side_angstrom": 10.373, "positions_angstrom": {"Al": [[10.32, 2.65, 2.27], [3.62, 7.19, 0.8], [3.65, 4.95, 5.94], [0.03, 7.5, 3.28], [6.17, 5.06, 4.95], [1.58, 0.14, 7.4], [4.36, 0.04, 1.37], [4.55, 7.49, 3.92], [8.41, 9.27, 6.04], [9.24, 1.87, 5.18], [5.51, 7.21, 9.27], [4.65, 3.01, 3.7], [9.18, 10.15, 1.51], [8.11, 6.13, 7.62], [5.68, 4.18, 8.44], [3.48, 0.2, 4.37], [1.83, 2.37, 4.95], [0.11, 1.78, 9.86], [5.41, 9.66, 5.95], [1.09, 7.31, 6.29], [3.04, 6.22, 8.08], [7.01, 9.88, 8.6], [8.26, 2.73, 8.06], [7.3, 6.62, 2.64], [10.06, 9.21, 8.8], [8.15, 7.84, 10.26], [5.36, 2.39, 6.52], [2.27, 5.39, 2.45], [6.53, 9.73, 3.28], [2.44, 8.77, 9.02], [1.57, 4.37, 0.07], [0.82, 9.94, 4.69], [0.48, 6.74, 9.74], [7.38, 3.34, 3.07], [2.84, 2.72, 1.84], [8.91, 6.29, 5.26]], "N": [[1.92, 0.69, 5.71], [1.14, 8.68, 7.52], [0.05, 1.09, 1.22], [4.96, 3.7, 5.32], [1.34, 3.68, 1.81], [1.01, 8.44, 10.18], [3.72, 7.5, 9.12], [6.62, 5.02, 3.14]], "O": [[6.54, 5.98, 8.47], [5.3, 0.79, 0.12], [3.15, 2.01, 3.7], [6.63, 8.49, 9.73], [2.91, 1.08, 1.16], [3.64, 3.44, 0.33], [2.61, 6.42, 6.37], [4.16, 8.91, 4.94], [7.99, 6.57, 1.03], [6.43, 3.79, 10.12], [8.65, 3.3, 1.86], [2.1, 3.8, 5.94], [2.43, 5.85, 0.69], [5.84, 2.65, 2.38], [6.16, 7.96, 3.07], [4.85, 0.93, 5.65], [10.34, 5.3, 0.24], [6.76, 3.26, 7.29], [9.51, 0.07, 5.17], [3.53, 6.85, 2.65], [1.27, 3.03, 9.25], [0.96, 6.11, 3.26], [10.14, 8.97, 2.39], [9.19, 7.17, 8.96], [4.24, 5.02, 7.7], [0.5, 8.2, 4.87], [8.38, 7.55, 6.36], [3.5, 8.96, 0.99], [2.89, 0.09, 8.63], [7.79, 2.43, 4.47], [8.56, 9.63, 7.74], [9.56, 2.56, 6.79], [4.85, 6.23, 5.11], [2.05, 9.92, 3.4], [5.22, 6.38, 0.51], [3.71, 4.21, 2.76], [4.6, 2.6, 8.09], [0.29, 0.57, 8.62], [0.22, 2.36, 4.08], [5.78, 9.3, 7.53], [8.93, 2.64, 9.76], [8.88, 4.62, 8.28], [1.46, 5.62, 8.65], [6.96, 9.64, 5.02], [7.57, 0.13, 2.09], [7.24, 1.23, 8.82], [8.87, 9.44, 10.29], [10.33, 5.86, 6.22], [7.63, 5.3, 5.89], [8.76, 6.91, 3.65], [4.91, 0.06, 3.02]], "Sc": [[3.66, 1.74, 9.52], [0.48, 4.2, 7.36], [1.55, 9.78, 1.43], [5.19, 4.55, 1.3], [8.56, 4.61, 0.07], [6.99, 1.82, 0.37]]}}, "density": {"method": "The volume that VASP's r²SCAN+rVV10 gave after the learned potential's quench.", "known_error": "It was 4% from the measured density (root mean square) in 45 oxide glasses and dense films.", "g_per_cm3": 3.23}, "thermal_conductivity": {"method": "Calculated by the harmonic theory of Allen and Feldman, in r²SCAN+rVV10 without spin, by our plane-wave PAW DFT code. That relaxed the cell's atoms again at its volume, to 0.003 eV/Å, and found its force constants by perturbation theory, at 500 eV and Γ. They were interpolated to 4×4×4 wavevectors, with the long-ranged forces of the Born charges. A mode's diffusivity sums its couplings to the others by the heat flux, and we gave that sum's delta function a Gaussian's standard deviation of 1.5 meV, which is four spacings of the lower half of the modes. The modes have Bose–Einstein statistics, and the structure is frozen at every temperature. Anharmonicity, the long free paths of sound waves, any electrons' heat and a film's interfaces are left out.", "known_error": "It usually reads low, and it failed its check on films. For about 55 bulk oxide glasses at room temperature, it gave a median 0.8 of the measured value, and 0.65 to 1.1 for eight in ten. About a quarter of those were measured as diffusivities, which we multiplied by our own heat capacities. For 19 oxide and nitride films the median was 0.8 too, but that range was 0.5 to 1.6, and it predicted the changes between one laboratory's films no better than assuming none. In–Zn and In–Ga–Zn oxides read 0.45 to 0.75, and no oxide of Hf or Zr could be checked. Other temperatures are nearly unchecked, and the cold values can be much lower still, as Si₃N₄'s was at 100 K.", "cautions": ["Some of these results are doubtful; see the notes after them."], "at_300_k_w_per_m_k": 1.44, "along_x_y_and_z_at_300_k_w_per_m_k": [1.55, 1.43, 1.33], "by_temperature_w_per_m_k": {"100 K": 0.564, "150 K": 0.884, "200 K": 1.13, "250 K": 1.31, "300 K": 1.44, "400 K": 1.61, "500 K": 1.7, "600 K": 1.76}, "notes_on_the_results": {"cautions": ["In this cell, halving or doubling the Gaussian changes the value at 100 K by 11%."]}}, "dielectric_response": {"method": "Perturbation theory in r²SCAN+rVV10 by our DFT code, on a shifted 2×2×2 mesh, with the ions' part from the harmonic modes at Γ. One soft mode can dominate that part in a cell.", "known_error": "These weren't themselves checked against measurements. In 356 oxide cells both constants were a median 2% above those of a method in VASP, whose static constant erred by about 25% against measured oxides. That one was 1.6 to 1.8 times too high for five of nine films with much La or Zr, and only 0.4 to 0.6 of the four highest measured constants, those of Nb₂O₅, SrTa₂O₆, LaLuO₃ and a bismuth borate.", "electronic_dielectric_constant": 3.27, "static_dielectric_constant": 12.5, "mean_born_charges_e": {"Al": 2.73, "N": -2.28, "O": -1.99, "Sc": 3.54}}, "run_times": ["r²SCAN+rVV10 relaxation, perturbation theory with a field and Allen–Feldman sums in our DFT code (101 atoms): 405 s on 16 vCPUs (AMD EPYC)."]}